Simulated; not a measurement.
{"title": "Selective deposition: binding and first reactions of SiMe₃(NHSiMe₃) [hexamethyldisilazane] on amorphous SiO₂ with 4.1 OH per nm²", "notation": "A star marks what is bound to the surface. Me is methyl, NHSiMe₃ is trimethylsilylamido and hmds is bis(trimethylsilyl)amido.", "series": [{"series": "Selective deposition: SiMe₃(NHSiMe₃) [hexamethyldisilazane] on each surface", "what_changes": "the surface"}, {"series": "Selective deposition: each inhibitor on amorphous SiO₂ with 4.1 OH per nm²", "what_changes": "the inhibitor"}], "method": {"slab": "The slab was cut from a glass that the learned potential PET-MAD-S 1.6 quenched from the melt, and that r²SCAN+rVV10 relaxed to zero stress. Its lower part is held, and the cut bonds there are capped with H or OH. That potential chose which silanols to condense, and annealed the top, and r²SCAN+rVV10 then chose among several forms. For this record DFT relaxed all but the 34 held atoms of the slab's 101 (Si₂₉H₁₂O₆₀), in a periodic cell of 12.05 by 12.04 Å at 91° (1.45 nm²) that is 32.5 Å high.", "dft": "Plane-wave PAW DFT, with a cutoff of 540 eV (around which the plane waves fade out), the Γ point alone, Gaussian smearing of 0.01 eV and a dipole correction. Each gas is one molecule in a box, at the same cutoff. Structures were converged on r²SCAN+rVV10's own forces, to 0.03 eV/Å unless a doubt says otherwise, by our optimiser, in which a learned potential only chooses the next point. Each energy is then a single point with a search for lower electronic states, magnetic ones included. The values in HSE06-D3(BJ), optB88-vdW, rev-vdW-DF2 and ωB97M-V are such single points on r²SCAN+rVV10's structures, and not those methods' own minima or saddles.", "search_for_poses": "Poses of the whole molecule were proposed by the learned potential PET-MAD-S 1.6.0 and another learned potential, from 240 starts and by brief heating. DFT relaxed 7 of the lowest. The bound state is the lowest that stayed whole, of those and of the reactions' own starts, and a lower one may exist.", "search_for_reactions": "The sorts of reaction were chosen by rule, from the molecule's groups and the face's sites. Each was searched with the potential PET-MAD (PET-MAD-S 1.6, learned from r²SCAN without spin), with D3(BJ) added, from many docked starts at a few sites of each kind and from the lowest poses, by climbing from half-made bonds and by driving them. A second search with a learned potential proposed further paths. DFT followed the likeliest paths of the likeliest sorts, going by their tops and by how firmly their products are held. A product is its own path's, and a lower one may lie at another site. A saddle has a negative curvature in DFT, and was followed down on both sides. No barrier was searched for between the gas, the bound state and a path's own start. A lower path, or another reaction altogether, may exist.", "warnings": "The optimiser's points go through the program's interface for dynamics, which can warn of a trajectory's energy whenever the search jumps to an unrelated structure. A real change of electronic state at a given structure shows against its single point, and is then listed as a doubt.", "states": "All of these are r²SCAN+rVV10's, unless a key names another method. An atom's number is its place in the cell, and a bonded neighbour is any atom within about 1.3 times the sum of the covalent radii, which at a saddle can be a mere contact. Energies count from the surface before the step, with any arriving gas far away. An imaginary wavenumber is from DFT's curvature along a direction that the optimiser's model gave, so its size is a lower limit. A slab's gap and edges are those of the whole thin slab at its k-points, surface states and underside included, so they aren't the material's own. Where a molecule has no bound empty level, its LUMO is a state of its box. The dipole is the whole cell's, and is positive where its positive end is on top. Lists of vibrations hold the other atoms still, and so can give a smaller imaginary one. Positions are those of the molecule and the atoms that hold it, with the vacuum along +z."}, "known_errors": ["This method's transition states missed our check against measurements: r²SCAN+rVV10 put 18 of 19, mostly of small molecules on silicon and metals, lower against the gas than experiments do, and was off by 0.38 eV on average (76% of their mean size, or 3.7 decades in a rate at 250 °C), and rev-vdW-DF2 by 0.30 eV (59%). A second check judged r²SCAN+rVV10's mean errors by pass marks that we fixed beforehand. Its measurements are mostly of small molecules, and its desorptions mostly of weakly bound ones, near 200 K. The 55 free-energy barriers to desorption from metals were 22% off, mostly too high, which passes, but is no better than guessing one value for all (rev-vdW-DF2 was 30% off, mostly too low, and misses). Without Au and Ag r²SCAN+rVV10's error is 32%, which would miss. The 31 on bare oxides and graphite were 18% off, which passes (rev-vdW-DF2 was 29% off, and misses). The 20 prefactors of desorption were 1.5 decades off, mostly too high, which only just passes, but is no better than guessing one value for all. The 16 free-energy barriers to a first reaction on metals were 26% off, mostly too low, which misses (rev-vdW-DF2 was 26% off, mostly too low, and misses). The 14 free-energy barriers to a layer's decomposition on metals were 51% off, mostly too high, which misses, and is no better than guessing one value for all (rev-vdW-DF2 was 50% off, and misses). The worst was four times too high, in a perfect layer that left its fragments no free site, and 3 more layers gave no value. The 10 chances that a precursor reacts at a collision were 4.2 decades off, too high in 8, which misses, and is no better than guessing one value for all (rev-vdW-DF2 was 4.0 decades off, too high in 8, and misses). About half of those references are our estimates from the dose that saturates a face, whereas the calculation is for its best site. The 12 chances that H₂ or CH₄ reacts at a collision with a metal were 1.6 decades off, too high in 12, which passes (rev-vdW-DF2 was 1.0 decades off, too high in 10, and passes). The 43 full layers' densities were 27% off, which misses. On metals the outcome was right for 42 of 43 molecules that react on heating, and 18 of 27 that leave whole, which misses. Another 5 of its slowest cases hadn't ended. No rate was checked for a precursor of Mo, Ru or Hf, on a native oxide, or for any precursor on a layer.", "In r²SCAN+rVV10, 39 bound states moved by 0.02 eV on average (1% of the binding), and by 0.2 eV at most. The tops of 34 fastest reactions moved by 0.11 eV (11% of the barrier): four were lower by 0.1 to 0.5 eV, and three were higher, the worst by 0.8 and 1.2 eV. Once a slower reaction's top fell by 0.5 eV, which made it the fastest. Both searches share their potentials and their rules for sites, so they can miss the same path.", "Outside the rates, energies are electronic ones, extrapolated to no smearing, with no zero-point, thermal or entropy terms and no spin–orbit coupling. They hold for this slab and coverage, and the slab's size wasn't varied for this case.", "The face is one ideal slab, without steps, defects or impurities other than any that its description names, and it carries one such molecule in each cell.", "These are calculated steps on ideal slabs, and no forecast of whether or where a film grows, even where the methods agree. A rule that we built on such steps called 22 of 50 published cases of selective deposition rightly (44%), where always saying “no selectivity” gets 25.", "The SiO₂ slab isn't in its lowest form. The values here count from the slab as it was prepared, unless they say otherwise."], "doubts": ["This is one patch of 1.5 nm² of one glass, whose sites differ from each other and from other patches'. It has strained small rings, and hollows about 5 Å deep."], "binding": {"reference": "The binding counts from another form of the surface, 0.02 eV below the prepared one in r²SCAN+rVV10, which was met in this search, so that the surface's own rearrangement isn't taken for binding. “The surface alone” below is that form, whose levels and dipole can differ from the prepared one's.", "value": {"quantity": "adsorption energy, which is negative where it binds. With its sign turned it's the barrier to desorption, if none lies in the way of adsorption", "eV": {"r²SCAN+rVV10": -1.11, "HSE06-D3(BJ)": -1.26, "optB88-vdW": -1.38, "rev-vdW-DF2": -1.08, "ωB97M-V": -1.08}, "agreement": "The slab's 5 methods with dispersion agree on the sign, and span 0.30 eV, or 27% of r²SCAN+rVV10's value."}, "relaxed_poses_above_the_lowest_in_r²SCAN+rVV10_eV": "0.00, 0.11, 0.11, 0.11, 0.17, 0.19, 0.29. These are the relaxations' own energies, before any search for a lower magnetic state.", "held_by": "1 hydrogen bond between its N and the face's H", "shortest_distances_Å": {"its N to the face's H": 1.59}, "states": {"the surface alone": {"bonded_neighbours_Å": {"H99": "O98 0.96"}, "bader_charges_e": {"H99": 0.62}, "gap_eV": {"r²SCAN+rVV10": 6.19, "HSE06-D3(BJ)": 7.32}, "band_edges_from_the_vacuum_eV": {"r²SCAN+rVV10": {"highest_filled": -7.92, "lowest_empty": -1.73}, "HSE06-D3(BJ)": {"highest_filled": -8.86, "lowest_empty": -1.55}}, "dipole_e_Å": -0.34}, "the free molecule": {"bonded_neighbours_Å": {"Si102": "N119 1.73, C107 1.87, C111 1.87, C103 1.87", "N119": "H129 1.01, Si102 1.73, Si116 1.73"}, "bader_charges_e": {"Si102": 3.02, "N119": -1.99}, "homo_lumo_gap_eV": {"r²SCAN+rVV10": 5.46, "HSE06-D3(BJ)": 5.78}}, "the bound molecule": {"bonded_neighbours_Å": {"H99": "O98 1.04", "Si102": "N119 1.77, C103 1.86, C107 1.86, C111 1.87", "N119": "H129 1.02, Si102 1.77, Si116 1.78"}, "bader_charges_e": {"H99": 0.63, "Si102": 3.01, "N119": -1.91, "sum over the atoms from the gas": 0.12}, "gap_eV": {"r²SCAN+rVV10": 5.08, "HSE06-D3(BJ)": 5.93}, "dipole_e_Å": -0.16}}, "vibrations": {"method": "r²SCAN+rVV10, harmonic, with imaginary wavenumbers written as negative", "moving_atoms": "C6H20NSi2", "zero_point_energy_less_the_reactants_eV": 0.04, "wavenumbers_per_cm": [3455, 3118, 3117, 3116, 3105, 3104, 3103, 3103, 3102, 3102, 3100, 3096, 3095, 3025, 3024, 3022, 3020, 3018, 3017, 2225, 1464, 1464, 1458, 1456, 1452, 1449, 1446, 1445, 1440, 1439, 1438, 1431, 1283, 1280, 1276, 1273, 1271, 1269, 1267, 1172, 1077, 881, 868, 861, 854, 848, 844, 817, 785, 772, 752, 745, 700, 693, 690, 685, 669, 666, 664, 639, 621, 551, 374, 330, 253, 238, 228, 222, 211, 204, 197, 195, 184, 171, 162, 157, 149, 141, 125, 109, 82, 67, 58, 46, 32, 25, 17]}, "positions_Å": "O98 7.31 2.86 16.12; H99 6.39 3.13 16.54; Si102 4.97 2.68 18.69; C103 5.16 0.90 18.15; H104 6.16 0.72 17.76; H105 5.00 0.24 19.01; H106 4.44 0.62 17.38; C107 6.36 3.16 19.84; H108 7.32 3.05 19.34; H109 6.37 2.53 20.73; H110 6.27 4.20 20.17; C111 3.32 2.90 19.55; H112 3.17 3.94 19.86; H113 3.28 2.28 20.45; H114 2.48 2.62 18.92; C115 4.68 4.93 14.64; Si116 3.85 4.10 16.09; C117 3.06 2.48 15.60; C118 2.60 5.26 16.83; N119 5.12 3.73 17.28; H120 5.12 5.88 14.95; H121 3.95 5.15 13.86; H122 5.46 4.32 14.19; H123 3.78 1.78 15.17; H124 2.56 1.99 16.43; H125 2.30 2.68 14.83; H126 1.83 5.50 16.10; H127 3.07 6.20 17.14; H128 2.09 4.83 17.70; H129 5.56 4.61 17.57"}, "reactions": [{"sort": "exchange of its NHSiMe₃ with the face's O–H", "equation": "O–H* + SiMe₃(NHSiMe₃) → O–SiMe₃* + SiMe₃(NH₂)", "reacting_bonds": {"where_the_path's_search_began": "at an OH bonded to one Si, with that group's own hydrogen", "bonds_to_form": ["H99–N119", "Si102–O98"], "bonds_to_break": ["O98–H99"], "bonds_free_to_break_or_stay": ["Si102–N119"]}, "outcome": "Two saddles were found on the path.", "reference": "Its energies count from another form of the surface, 0.02 eV below the prepared one in r²SCAN+rVV10.", "values": [{"quantity": "barrier, from the bound molecule to the highest saddle", "eV": {"r²SCAN+rVV10": 0.53, "HSE06-D3(BJ)": 0.6, "optB88-vdW": 0.5, "rev-vdW-DF2": 0.52, "ωB97M-V": 0.48}, "agreement": "The slab's 5 methods with dispersion span 0.12 eV, or 23% of r²SCAN+rVV10's value."}, {"quantity": "energy of the highest saddle, from the reactants apart", "eV": {"r²SCAN+rVV10": -0.58, "HSE06-D3(BJ)": -0.66, "optB88-vdW": -0.88, "rev-vdW-DF2": -0.56, "ωB97M-V": -0.6}, "agreement": "The slab's 5 methods with dispersion agree on the sign, and span 0.32 eV, or 55% of r²SCAN+rVV10's value."}, {"quantity": "largest rise to a saddle on the path itself, between the two states that give it in r²SCAN+rVV10", "definition": "The energy of saddle 2 less that of intermediate 1. It's the path's largest rise from a minimum to a later saddle.", "eV": {"r²SCAN+rVV10": 0.6, "HSE06-D3(BJ)": 0.65, "optB88-vdW": 0.61, "rev-vdW-DF2": 0.64, "ωB97M-V": 0.51}, "agreement": "The slab's 5 methods with dispersion span 0.14 eV, or 23% of r²SCAN+rVV10's value."}, {"quantity": "reaction energy with all the products on the surface, from the reactants apart", "eV": {"r²SCAN+rVV10": -1.44, "HSE06-D3(BJ)": -1.52, "optB88-vdW": -1.69, "rev-vdW-DF2": -1.32, "ωB97M-V": -1.49}, "agreement": "The slab's 5 methods with dispersion agree on the sign, and span 0.37 eV, or 26% of r²SCAN+rVV10's value."}, {"quantity": "reaction energy with the by-product in the gas, from the reactants apart", "eV": {"r²SCAN+rVV10": -0.79, "HSE06-D3(BJ)": -0.78, "optB88-vdW": -0.82, "rev-vdW-DF2": -0.74, "ωB97M-V": -0.78}, "agreement": "The slab's 5 methods with dispersion agree on the sign, and span 0.08 eV, or 10% of r²SCAN+rVV10's value."}, {"quantity": "desorption energy of the by-product, which includes the surface's relaxation afterwards, with no barrier searched for", "eV": {"r²SCAN+rVV10": 0.65, "HSE06-D3(BJ)": 0.74, "optB88-vdW": 0.87, "rev-vdW-DF2": 0.59, "ωB97M-V": 0.72}, "agreement": "The slab's 5 methods with dispersion agree on the sign, and span 0.28 eV, or 43% of r²SCAN+rVV10's value."}], "notes": ["Where two minima follow each other on the path, the saddle between them wasn't located. They can differ in conformation or in bonding."], "states": [{"state": "the path's start", "is": "a minimum", "energy_eV": -1.11, "lengths_Å": {"H99–N119": 1.59, "Si102–O98": 3.48, "O98–H99": 1.04, "Si102–N119": 1.77}, "bonded_neighbours_Å": {"O98": "H99 1.04, Si74 1.61", "H99": "O98 1.04", "Si102": "N119 1.77, C103 1.86, C107 1.86, C111 1.87", "N119": "H129 1.02, Si102 1.77, Si116 1.78"}, "bader_charges_e": {"O98": -1.51, "H99": 0.63, "Si102": 3.01, "N119": -1.91, "sum over the atoms from the gas": 0.12}, "gap_eV": {"r²SCAN+rVV10": 5.08, "HSE06-D3(BJ)": 5.93}, "dipole_e_Å": -0.16}, {"state": "saddle 1", "is": "a saddle", "energy_eV": -1.05, "lengths_Å": {"H99–N119": 1.31, "Si102–O98": 3.3, "O98–H99": 1.2, "Si102–N119": 1.8}, "angles_deg": {"O98–H99–N119": 171, "Si102–N119–H99": 101, "H99–O98–Si102": 35, "N119–Si102–O98": 48}, "imaginary_wavenumber_per_cm": 570, "bonded_neighbours_Å": {"O98": "H99 1.20, Si74 1.59", "H99": "O98 1.20, N119 1.31", "Si102": "N119 1.80, C103 1.86, C107 1.86, C111 1.86", "N119": "H129 1.02, H99 1.31, Si102 1.80, Si116 1.81"}, "bader_charges_e": {"O98": -1.52, "H99": 0.59, "Si102": 3.0, "N119": -1.87}, "gap_eV": {"r²SCAN+rVV10": 5.58, "HSE06-D3(BJ)": 6.45}, "dipole_e_Å": 0.01}, {"state": "intermediate 1", "is": "a minimum", "energy_eV": -1.17, "lengths_Å": {"H99–N119": 1.08, "Si102–O98": 3.59, "O98–H99": 1.58, "Si102–N119": 1.82}, "bonded_neighbours_Å": {"O98": "Si74 1.58", "H99": "N119 1.08", "Si102": "N119 1.82, C107 1.85, C103 1.86, C111 1.86", "N119": "H129 1.03, H99 1.08, Si102 1.82, Si116 1.84"}, "bader_charges_e": {"O98": -1.55, "H99": 0.53, "Si102": 2.99, "N119": -1.81}, "gap_eV": {"r²SCAN+rVV10": 5.73, "HSE06-D3(BJ)": 6.77}, "dipole_e_Å": 0.21}, {"state": "saddle 2", "is": "a saddle", "energy_eV": -0.58, "lengths_Å": {"H99–N119": 1.02, "Si102–O98": 2.11, "O98–H99": 2.35, "Si102–N119": 1.93}, "angles_deg": {"O98–H99–N119": 87, "Si102–N119–H99": 107, "H99–O98–Si102": 66, "N119–Si102–O98": 77}, "imaginary_wavenumber_per_cm": 46, "bonded_neighbours_Å": {"O98": "Si74 1.58, Si102 2.11", "H99": "N119 1.02", "Si102": "C107 1.87, C103 1.87, C111 1.92, N119 1.93, O98 2.11", "N119": "H129 1.02, H99 1.02, Si116 1.86, Si102 1.93"}, "bader_charges_e": {"O98": -1.6, "H99": 0.43, "Si102": 3.0, "N119": -1.62}, "gap_eV": {"r²SCAN+rVV10": 4.98, "HSE06-D3(BJ)": 5.82}, "dipole_e_Å": -0.2}, {"state": "intermediate 2", "is": "a minimum", "energy_eV": -0.58, "lengths_Å": {"H99–N119": 1.02, "Si102–O98": 1.94, "O98–H99": 2.42, "Si102–N119": 1.99}}, {"state": "the path's end", "is": "a minimum", "energy_eV": -1.44, "lengths_Å": {"H99–N119": 1.02, "Si102–O98": 1.67, "O98–H99": 4.02, "Si102–N119": 3.74}, "bonded_neighbours_Å": {"O98": "Si74 1.60, Si102 1.67", "H99": "N119 1.02", "Si102": "O98 1.67, C107 1.86, C111 1.86, C103 1.86", "N119": "H129 1.01, H99 1.02, Si116 1.77"}, "bader_charges_e": {"O98": -1.68, "H99": 0.4, "Si102": 3.05, "N119": -1.52}, "gap_eV": {"r²SCAN+rVV10": 4.88, "HSE06-D3(BJ)": 5.77}, "dipole_e_Å": -0.09}, {"state": "the surface after the step", "is": "a minimum", "lengths_Å": {"Si102–O98": 1.69}, "bonded_neighbours_Å": {"O98": "Si74 1.61, Si102 1.69", "Si102": "O98 1.69, C111 1.85, C103 1.86, C107 1.86"}, "bader_charges_e": {"O98": -1.67, "Si102": 3.04}, "gap_eV": {"r²SCAN+rVV10": 6.02, "HSE06-D3(BJ)": 6.9}, "band_edges_from_the_vacuum_eV": {"r²SCAN+rVV10": {"highest_filled": -7.57, "lowest_empty": -1.55}, "HSE06-D3(BJ)": {"highest_filled": -8.24, "lowest_empty": -1.34}}, "dipole_e_Å": -0.2}, {"state": "the leaving gas", "is": "a molecule of SiC₃H₁₁N", "lengths_Å": {"H99–N119": 1.01}, "bonded_neighbours_Å": {"H99": "N119 1.01", "N119": "H99 1.01, H129 1.01, Si116 1.73"}, "bader_charges_e": {"H99": 0.37, "N119": -1.55}, "homo_lumo_gap_eV": {"r²SCAN+rVV10": 5.63, "HSE06-D3(BJ)": 6.01}}], "vibrations_at_its_top": {"method": "r²SCAN+rVV10, harmonic, with imaginary wavenumbers written as negative", "moving_atoms": "C6H20NOSi2", "zero_point_energy_less_the_reactants_eV": 0.15, "wavenumbers_per_cm": [3487, 3417, 3131, 3122, 3121, 3119, 3114, 3108, 3102, 3098, 3093, 3090, 3082, 3054, 3033, 3030, 3021, 3014, 3014, 2986, 1577, 1473, 1466, 1462, 1459, 1455, 1451, 1449, 1445, 1444, 1441, 1440, 1431, 1286, 1281, 1277, 1276, 1273, 1266, 1121, 1081, 900, 879, 870, 858, 856, 840, 829, 801, 787, 765, 748, 707, 704, 701, 681, 681, 668, 655, 648, 611, 600, 480, 431, 365, 338, 294, 283, 252, 246, 236, 232, 220, 217, 214, 199, 191, 183, 181, 149, 146, 114, 109, 82, 77, 61, 50, 43, 29, -9]}, "positions_Å": {"saddle 2": "Si74 7.37 1.92 14.88; O98 7.24 2.94 16.08; H99 6.39 5.08 16.55; Si102 6.54 3.17 18.05; C103 6.17 1.33 18.01; H104 7.03 0.77 17.63; H105 5.95 0.98 19.01; H106 5.33 1.08 17.37; C107 8.27 3.68 18.54; H108 9.02 3.12 17.99; H109 8.42 3.51 19.61; H110 8.44 4.74 18.35; C111 5.52 3.63 19.62; H112 5.66 4.67 19.94; H113 5.82 3.00 20.46; H114 4.45 3.47 19.48; C115 4.73 5.03 14.35; Si116 4.18 4.46 16.02; C117 3.54 2.73 16.01; C118 2.95 5.62 16.81; N119 5.68 4.61 17.11; H120 4.95 6.09 14.34; H121 3.94 4.84 13.61; H122 5.62 4.48 14.01; H123 4.24 2.02 15.57; H124 3.27 2.37 17.01; H125 2.63 2.72 15.41; H126 1.98 5.54 16.32; H127 3.28 6.66 16.75; H128 2.79 5.37 17.86; H129 5.43 5.28 17.84", "the surface after the step": "Si74 7.41 1.83 14.84; O98 7.30 2.79 16.13; Si102 7.41 2.57 17.80; C103 6.59 0.95 18.22; H104 7.12 0.11 17.76; H105 6.61 0.79 19.30; H106 5.56 0.93 17.89; C107 9.21 2.54 18.23; H108 9.71 1.68 17.77; H109 9.36 2.46 19.31; H110 9.72 3.45 17.90; C111 6.54 4.03 18.54; H112 7.00 4.97 18.21; H113 6.57 4.00 19.63; H114 5.49 4.06 18.24"}}, {"sort": "scission of its N–H bond", "equation": "SiMe₃(NHSiMe₃) → hmds* + H*, by N–H scission, opening one of the face's Si–O bonds", "reacting_bonds": {"where_the_path's_search_began": "with the molecule's H brought to an O atom bonded to two Si, and its N to a Si atom bonded to four O, across the bond between those", "bonds_to_form": ["H129–O80", "N119–Si75"], "bonds_to_break": ["N119–H129", "O80–Si75"]}, "outcome": "One saddle was found on the path.", "reference": "Its energies count from the prepared surface, unlike the binding's. A barrier from the bound molecule, and the rates, take each state from its own form of the surface, and the plain difference of the two states' energies is 0.02 eV larger.", "values": [{"quantity": "barrier, from the bound molecule to the highest saddle", "eV": {"r²SCAN+rVV10": 1.23, "HSE06-D3(BJ)": 1.29, "optB88-vdW": 1.21, "rev-vdW-DF2": 1.2, "ωB97M-V": 1.19}, "agreement": "The slab's 5 methods with dispersion span 0.10 eV, or 8% of r²SCAN+rVV10's value."}, {"quantity": "energy of the highest saddle, from the reactants apart", "eV": {"r²SCAN+rVV10": 0.12, "HSE06-D3(BJ)": 0.03, "optB88-vdW": -0.17, "rev-vdW-DF2": 0.12, "ωB97M-V": 0.11}, "agreement": "The slab's 5 methods with dispersion disagree on the sign, and span 0.29 eV, or 242% of r²SCAN+rVV10's value."}, {"quantity": "reaction energy with all the products on the surface, from the reactants apart", "eV": {"r²SCAN+rVV10": -0.59, "HSE06-D3(BJ)": -0.69, "optB88-vdW": -0.83, "rev-vdW-DF2": -0.52, "ωB97M-V": -0.64}, "agreement": "The slab's 5 methods with dispersion agree on the sign, and span 0.31 eV, or 53% of r²SCAN+rVV10's value."}], "states": [{"state": "the saddle", "is": "a saddle", "energy_eV": 0.12, "lengths_Å": {"H129–O80": 1.34, "N119–Si75": 1.81, "N119–H129": 1.15, "O80–Si75": 2.37}, "angles_deg": {"N119–H129–O80": 142, "Si75–O80–H129": 62, "H129–N119–Si75": 88, "O80–Si75–N119": 67}, "imaginary_wavenumber_per_cm": 373, "bonded_neighbours_Å": {"Si75": "O64 1.64, O89 1.64, O73 1.64, N119 1.81", "O80": "Si79 1.57", "N119": "H129 1.15, Si75 1.81, Si102 1.83, Si116 1.83", "H129": "N119 1.15"}, "bader_charges_e": {"Si75": 3.31, "O80": -1.56, "N119": -2.22, "H129": 0.56, "sum over the atoms from the gas": 0.03}, "gap_eV": {"r²SCAN+rVV10": 5.34, "HSE06-D3(BJ)": 6.32}, "dipole_e_Å": 0.0}, {"state": "the path's end", "is": "a minimum", "energy_eV": -0.59, "lengths_Å": {"H129–O80": 0.99, "N119–Si75": 1.71, "N119–H129": 1.72, "O80–Si75": 3.34}, "bonded_neighbours_Å": {"Si75": "O73 1.61, O64 1.64, O89 1.65, N119 1.71", "O80": "H129 0.99, Si79 1.59", "N119": "Si75 1.71, Si116 1.80, Si102 1.80", "H129": "O80 0.99"}, "bader_charges_e": {"Si75": 3.32, "O80": -1.51, "N119": -2.37, "H129": 0.64, "sum over the atoms from the gas": -0.06}, "gap_eV": {"r²SCAN+rVV10": 5.02, "HSE06-D3(BJ)": 5.88}, "dipole_e_Å": -0.33}]}], "other_sorts_that_were_searched": [{"sort": "condensation of its N–H with the face's O–H group", "equation": "OH* + SiMe₃(NHSiMe₃) → hmds* + H₂O", "outcome": "The potential ranked it behind those above, so DFT didn't follow it."}], "rates": {"about": "Rates are by transition-state theory, from each named method's energies on r²SCAN+rVV10's structures, with a value for each temperature. The spread is the range of the methods' logarithms. rev-vdW-DF2 and optB88-vdW are close kin, so their agreement shows little. Gases are ideal, with their translation, rigid rotation, symmetry number and spin. Calculated vibrations are r²SCAN+rVV10's harmonic ones, of the whole molecule and of the surface's light atoms that it engages. A small imaginary one counts as real, and any under 50 cm⁻¹ is raised to that. Estimated vibrations come from a rule of ours, which turns a gas's rigid motions into soft vibrations and is fitted to calculated ones, so their prefactors are only typical ones. On 919 calculated states, most of them outside that fit, it misses the free energy's thermal part by 12% on average (about 13-fold in a rate at 280 °C), and by far more with bulky ligands, so it's shifted to match a like calculated state where there is one. Every site is taken to cover 0.2 nm², to match the calculated one, to ignore its neighbours and to trap each molecule that strikes it while it's empty. Desorption follows from that by detailed balance. “At once” marks a constant over kT/h, about 10¹³ s⁻¹, where this theory fails and no spread is given. A reaction's rate is how fast an unreacted site is converted for good, if that were its only reaction. A product can fall back until its by-product leaves, or until a further step uses it up, which is assumed to take a second. Only the time that a site spends unreacted is counted, so a rate can exceed that step's. The rate includes the wait for a molecule, so it can't exceed the collisions, and methods that all reach that limit may still differ on the barrier. Tunnelling, other conformers and a weakly bound molecule's free gliding are left out, so the spread isn't the whole error. These are single steps on an ideal face, and not rates of growth.", "celsius": [150, 250, 350, 450], "gas_pressure_Pa": 10, "log10_collisions_with_a_site_per_second": [4.3, 4.3, 4.2, 4.2], "the_whole_molecule": {"vibrations": "calculated", "entropy_of_adsorption_J_per_mol_K_at_250_C_and_1_bar": -207, "desorption": {"log10_prefactor_per_second_at_250_C": 18.8, "arrhenius_activation_energy_eV_at_250_C": {"r²SCAN+rVV10": 1.03, "rev-vdW-DF2": 1.01, "optB88-vdW": 1.3, "HSE06-D3(BJ)": 1.19, "ωB97M-V": 1.0}, "log10_rate_constant_per_second": {"r²SCAN+rVV10": [6.6, 8.9, 10.5, 11.6], "rev-vdW-DF2": [6.8, 9.1, 10.7, 11.8], "optB88-vdW": [3.3, 6.3, 8.3, 9.7], "HSE06-D3(BJ)": [4.7, 7.4, 9.2, 10.5], "ωB97M-V": [6.9, 9.2, 10.7, 11.8], "spread": [3.6, 2.9, 2.4, 2.1]}}, "log10_share_of_sites_taken_if_it_did_not_react": {"r²SCAN+rVV10": [-2.3, -4.7, -6.3, -7.4], "rev-vdW-DF2": [-2.5, -4.9, -6.5, -7.6], "optB88-vdW": [0.0, -2.1, -4.1, -5.5], "HSE06-D3(BJ)": [-0.5, -3.2, -5.0, -6.4], "ωB97M-V": [-2.6, -4.9, -6.5, -7.6], "spread": [2.6, 2.8, 2.4, 2.1]}}, "reactions": [{"equation": "O–H* + SiMe₃(NHSiMe₃) → O–SiMe₃* + SiMe₃(NH₂)", "vibrations": "calculated", "over_its_transition_state_from_the_bound_molecule": {"log10_prefactor_per_second_at_250_C": 11.4, "arrhenius_activation_energy_eV_at_250_C": {"r²SCAN+rVV10": 0.61, "rev-vdW-DF2": 0.61, "optB88-vdW": 0.58, "HSE06-D3(BJ)": 0.69, "ωB97M-V": 0.56}, "log10_rate_constant_per_second": {"r²SCAN+rVV10": [4.1, 5.5, 6.5, 7.2], "rev-vdW-DF2": [4.2, 5.6, 6.5, 7.2], "optB88-vdW": [4.5, 5.8, 6.7, 7.4], "HSE06-D3(BJ)": [3.3, 4.8, 5.9, 6.6], "ωB97M-V": [4.7, 6.0, 6.9, 7.5], "spread": [1.4, 1.2, 1.0, 0.9]}}, "log10_reverse_rate_constant_per_second": {"r²SCAN+rVV10": [1.0, 3.0, 4.4, 5.4], "rev-vdW-DF2": [2.2, 4.0, 5.2, 6.1], "optB88-vdW": [1.7, 3.6, 4.9, 5.8], "HSE06-D3(BJ)": [1.0, 3.0, 4.4, 5.4], "ωB97M-V": [0.6, 2.8, 4.2, 5.2], "spread": [1.6, 1.2, 1.0, 0.9]}, "desorption_of_its_by_product": {"log10_rate_constant_per_second": {"r²SCAN+rVV10": [12.2, "at once", "at once", "at once"], "rev-vdW-DF2": ["at once", "at once", "at once", "at once"], "optB88-vdW": [9.7, 11.4, 12.5, "at once"], "HSE06-D3(BJ)": [11.1, 12.6, "at once", "at once"], "ωB97M-V": [11.4, 12.8, "at once", "at once"]}}, "log10_chance_that_a_colliding_molecule_reacts_before_it_leaves": {"r²SCAN+rVV10": [-2.4, -3.4, -4.0, -4.5], "rev-vdW-DF2": [-2.6, -3.6, -4.2, -4.6], "optB88-vdW": [0.0, -0.6, -1.6, -2.3], "HSE06-D3(BJ)": [-1.5, -2.6, -3.4, -3.9], "ωB97M-V": [-2.2, -3.2, -3.8, -4.3], "spread": [2.6, 3.0, 2.6, 2.3]}, "log10_rate_per_site_per_second_if_it_were_the_only_reaction": {"r²SCAN+rVV10": [1.9, 0.9, 0.2, -0.3], "rev-vdW-DF2": [1.7, 0.7, 0.1, -0.4], "optB88-vdW": [4.1, 3.7, 2.6, 1.8], "HSE06-D3(BJ)": [2.7, 1.7, 0.9, 0.3], "ωB97M-V": [2.2, 1.1, 0.4, -0.1], "spread": [2.4, 3.0, 2.5, 2.2]}}, {"equation": "SiMe₃(NHSiMe₃) → hmds* + H*, by N–H scission, opening one of the face's Si–O bonds", "note": "By r²SCAN+rVV10 at 150 °C its product mostly falls back, so its rate rests on the assumed further step, and would be higher if that is quicker.", "vibrations": "calculated and estimated", "over_its_transition_state_from_the_bound_molecule": {"log10_prefactor_per_second_at_250_C": 11.4, "log10_rate_constant_per_second": {"r²SCAN+rVV10": [-4.2, -1.2, 0.8, 2.3], "rev-vdW-DF2": [-3.9, -0.9, 1.1, 2.5], "optB88-vdW": [-4.0, -1.0, 1.0, 2.4], "HSE06-D3(BJ)": [-5.0, -1.8, 0.3, 1.8], "ωB97M-V": [-3.7, -0.8, 1.2, 2.6], "spread": [1.3, 1.0, 0.9, 0.8]}}, "log10_rate_per_site_per_second_if_it_were_the_only_reaction": {"r²SCAN+rVV10": [-10.5, -11.7, -12.4, -13.0], "rev-vdW-DF2": [-11.4, -12.3, -13.0, -13.5], "optB88-vdW": [-8.7, -9.4, -10.5, -11.3], "HSE06-D3(BJ)": [-9.5, -10.7, -11.6, -12.3], "ωB97M-V": [-9.9, -11.2, -12.0, -12.6], "spread": [2.7, 2.9, 2.5, 2.2]}}]}, "run_times": ["placing of the adsorbate's starts, by geometry alone: 4 s on 4 vCPUs (AMD EPYC).", "relaxations with a learned potential, and not DFT, 2 runs (129 atoms): 2 to 63 s each on one shared H100.", "anneals by molecular dynamics, and relaxations with a learned potential, and not DFT, 3 runs (113 to 129 atoms): 29 to 63 s each on one shared H100.", "search for poses with the learned potential PET-MAD-S 1.6.0 and D3 (129 atoms): 1,583 s on 16 vCPUs (AMD EPYC).", "r²SCAN+rVV10 relaxation, with the learned potential PET-MAD choosing the steps, 15 runs (101 to 129 atoms): 36 to 97 s each on 16 vCPUs (AMD EPYC).", "r²SCAN+rVV10 single point, with a search for lower electronic states, 19 runs (101 to 129 atoms): 47 to 96 s each on 16 vCPUs (AMD EPYC).", "r²SCAN+rVV10 relaxation of a molecule in the DFT code, with the learned potential PET-MAD choosing the steps, 2 runs (16 to 28 atoms): 33 to 44 s each on 8 vCPUs (AMD EPYC).", "r²SCAN+rVV10 single point of a molecule in the DFT code, with a search for lower electronic states, 2 runs (16 to 28 atoms): 32 to 39 s each on 8 vCPUs (AMD EPYC).", "search for the step's paths with the learned potential PET-MAD and D3(BJ), 3 runs (129 atoms): 3,881 to 5,125 s each on 16 vCPUs (Intel Xeon).", "first guesses at the step's saddles with the learned potential PET-MAD and D3(BJ), 3 runs (129 atoms): 460 to 649 s each on 16 vCPUs (AMD EPYC).", "searches for saddles and their ends with a learned potential, and not DFT, 9 runs (129 atoms): 32 to 288 s each on one shared H100.", "turning groups about their bonds, with no energies, 3 runs: 1 to 2 s each on 4 vCPUs (AMD EPYC).", "checks of the proposed structures with the learned potential PET-MAD and D3(BJ), 3 runs (129 atoms): 357 to 1,141 s each on 8 vCPUs (AMD EPYC).", "r²SCAN+rVV10 search for saddles and their ends in the DFT code, with the learned potential PET-MAD choosing the steps, 3 runs (129 atoms): 177 to 1,405 s each on 16 vCPUs (AMD EPYC).", "rev-vdW-DF2 single point of a molecule in the DFT code, with a search for lower electronic states, 2 runs (16 to 28 atoms): 25 to 32 s each on 8 vCPUs (AMD EPYC).", "optB88-vdW single point of a molecule in the DFT code, with a search for lower electronic states, 2 runs (16 to 28 atoms): 23 to 28 s each on 8 vCPUs (AMD EPYC).", "HSE06-D3(BJ) single point of a molecule in the DFT code, with a search for lower electronic states (28 atoms): 11 s on one H200.", "ωB97M-V single point of a molecule in the DFT code, with a search for lower electronic states (28 atoms): 21 s on one H200.", "HSE06-D3(BJ) single point of a molecule in the DFT code, with a search for lower electronic states (16 atoms): 31 s on 8 vCPUs (AMD EPYC).", "ωB97M-V single point of a molecule in the DFT code, with a search for lower electronic states (16 atoms): 79 s on 8 vCPUs (AMD EPYC).", "rev-vdW-DF2 single point, with a search for lower electronic states, 2 runs (101 atoms): 30 to 36 s each on 16 vCPUs (AMD EPYC).", "optB88-vdW single point, with a search for lower electronic states, 2 runs (101 atoms): 29 s each on 16 vCPUs (AMD EPYC).", "HSE06-D3(BJ) single point, with a search for lower electronic states, 2 runs (101 atoms): 13 to 14 s each on one H200.", "ωB97M-V single point, with a search for lower electronic states, 2 runs (101 atoms): 26 to 31 s each on one H200.", "rev-vdW-DF2 single points on 6 structures in the DFT code, with a search for lower electronic states (129 atoms): 227 s on 16 vCPUs (AMD EPYC).", "optB88-vdW single points on 6 structures in the DFT code, with a search for lower electronic states (129 atoms): 219 s on 16 vCPUs (AMD EPYC).", "HSE06-D3(BJ) single points on 6 structures in the DFT code, with a search for lower electronic states (129 atoms): 75 s on one H200.", "ωB97M-V single points on 6 structures in the DFT code, with a search for lower electronic states (129 atoms): 152 s on one H200.", "rev-vdW-DF2 single points on 3 structures in the DFT code, with a search for lower electronic states (129 atoms): 135 s on 16 vCPUs (AMD EPYC).", "optB88-vdW single points on 3 structures in the DFT code, with a search for lower electronic states (129 atoms): 108 s on 16 vCPUs (AMD EPYC).", "HSE06-D3(BJ) single points on 3 structures in the DFT code, with a search for lower electronic states (129 atoms): 51 s on one H200.", "ωB97M-V single points on 3 structures in the DFT code, with a search for lower electronic states (129 atoms): 80 s on one H200.", "r²SCAN+rVV10 force constants by finite differences in the DFT code, 13 runs (101 to 129 atoms): 68 to 886 s each on 16 vCPUs (AMD EPYC).", "r²SCAN+rVV10 force constants by finite differences in the DFT code, 2 runs (16 to 28 atoms): 602 to 1,440 s each on 8 vCPUs (AMD EPYC)."]}